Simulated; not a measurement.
{"formula": "Tl2CoMnCl6", "space_group": "P-1", "property": "Bader charges", "method": {"name": "r²SCAN+U (U = 2.3 eV on Co and 1.7 eV on Mn), with Bader's analysis of the density", "program": "our DFT code", "known_error": "In our tests on over 100 crystals, our DFT code's and VASP's mean charges of an element differed by 0.01 e in the median, and by about 0.3 e at most, in perchlorates, where our DFT code's match a calculation with all the electrons."}, "notes": ["A Bader charge is not an oxidation state: in a salt it's usually smaller, and in an alloy it also counts how the atoms share the space.", "Our own script averages the atoms' charges, and gives any maximum of the density on a bond between two like atoms of a non-metal or metalloid to those atoms.", "The values leave out spin–orbit coupling.", "The remaining notes are on the crystal's structure and ground state.", "In our tests on five chlorides and bromides, the gap in r²SCAN with a U was up to 1.5 eV too narrow.", "r²SCAN+U can choose the wrong magnetic order, or give one to a crystal that really has none."], "values": {"mean_charges_e": {"Tl": 0.8, "Co": 1.29, "Mn": 1.48, "Cl": -0.73}, "mean_basin_volumes_Å3": {"Tl": 30.1, "Co": 10.6, "Mn": 11.0, "Cl": 27.0}}, "structure": {"cell": {"a": 6.964, "b": 6.993, "c": 7.003, "alpha": 119.92, "beta": 119.38, "gamma": 90.03}, "sites": [["Tl", "2i", 0.2499, 0.7481, 0.5], ["Co", "1a", 0, 0, 0], ["Mn", "1e", 0.5, 0.5, 0], ["Cl", "2i", 0.2103, 0.269, 0.9865], ["Cl", "2i", 0.2479, 0.2617, 0.4933], ["Cl", "2i", 0.2822, 0.7891, 0.0149]], "relaxed_in": "r²SCAN+U (U = 2.3 eV on Co and 1.7 eV on Mn)", "starting_structure": "a calculated one from the Alexandria database"}, "ground_state": {"method": "r²SCAN+U", "program": "our DFT code", "energy_above_hull_meV_per_atom": 16, "magnetic_order": "ferrimagnetic"}, "run_times": {"this_property": ["Our DFT code, r²SCAN+U single point with Bader charges (10 atoms, 210 k-points, spin-polarised): 50 s on 16 vCPUs (Intel Xeon)."]}}